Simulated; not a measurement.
{"property": "capture of carriers at a defect's level", "host": "β-Si₃N₄", "formula": "Si3N4", "space_group": "P6_3/m", "defect": "C on a site of Si next to Ti on a site of Si", "symbol": "C_Si–Ti_Si", "level": "(-2/-3)", "method": "Every value is calculated by DFT, and not measured, in our plane-wave PAW DFT code. Each is under its method's name: the screened hybrid HSE06; DD-r²SCAN, which is r²SCAN with a share of 1/ε∞ = 0.248 of unscreened exact exchange; the middle-range hybrid HISS; or plain r²SCAN, whose gap is too narrow. The cell has 168 sites, on r²SCAN's lattice, with one mean-value k-point and smooth cutoffs centred on 480 eV (HSE06 and HISS) and 510 eV (DD-r²SCAN and r²SCAN). Each charge's start came from a search of many sites, shapes and spins in r²SCAN and HSE06, on an earlier build. HSE06 relaxed those starts. To find two states that a downhill path joins, one charge's structure is then given the other charge and relaxed. Each method relaxed both states at those spins, and followed each along the line through the minima, with closed shells kept unpolarised. Lower electronic states were searched for at both minima's structures, and not at the other points. The points take a looser SCF tolerance than the default, which moved a test's energy by under 0.2 meV. Where the carrier leaves its orbital on the defect, the difference of the two curves is extended as a straight line. Levels have Kumagai and Oba's correction (Phys. Rev. B 89, 195205), and count from that method's own band edges. The ions beyond the cell are added, as a second vibration that a point charge displaces, to the relaxation energies, Huang–Rhys factors, light, barriers and cross-sections. Cross-sections follow Alkauskas, Yan and Van de Walle (Phys. Rev. B 90, 075202), on each method's anharmonic curves. All take HSE06's electron–phonon coupling with the bands within 26 meV of the edge, uncorrected for the cell's charge, and a point charge's Sommerfeld factor at HSE06's harmonic mean mass. That analysis is by our own code. There is no spin–orbit coupling, dispersion term, vibrational entropy or narrowing of the gap by vibrations.", "lab_check": {"result": "This kind missed most of the marks that were set before it was compared with measurements. Only its levels passed. The figures are HSE06's, mostly for Si, Ge and GaN, and no gate oxide or silicon nitride was checked.", "levels": "Passed in HSE06 and DD-r²SCAN, and missed in the other two. 55 of 57 were found, and missed by 0.13 eV on average (10% of the gap), and by up to 0.67. DD-r²SCAN's missed by 0.13, HISS's by 0.18 and r²SCAN's by 0.28. Differences within a host missed by 0.14 eV, which is 90% of their mean size, though those over 0.2 eV had the right sign in 93% of pairs. The only three in oxides (Ga₂O₃ and ZnO) were all about 0.4 eV too shallow (34 to 71% of their depth). HSE06's gaps of GaN and AlN are 8% too narrow, and the other hybrids' 5 to 16% too wide. Oxides' gaps may be further off.", "relaxation_energies": "Missed. 20 were too large by 0.17 eV on average (53% of the measured mean), as an offset and not a factor, and the other hybrids' were larger still. In GaN about 0.07 eV of that comes from how the measured ones are defined. Changes within a host were good to 28%, and those over 0.1 eV had the right sign in 96% of pairs. Ten phonon energies were 37% too low, largely as they leave out the ions beyond the cell.", "light": "Missed. All 16 energies were too low, by 0.45 eV on average (17%; DD-r²SCAN's missed by 12% and HISS's by 11%) and by up to 1.3 in ZnO, though changes over 0.2 eV within a host all had the right sign. Ten widths in GaN were within 11% on average, but their order was unreliable.", "cross_sections": "Missed badly. 30 of 44 got a value. The 16 that release under three times their relaxation energy were off by a median factor of 10, and by up to 10⁵. The other 14 were off by a median factor of about 6,000, and by up to 10¹⁰ or more, nearly all too low, as were all 7 at attractive centres.", "barriers": "Missed. The cross-sections' own had a value for only 11, which missed by 0.02 eV on average, or as much as their size. Of the 16 classical barriers on the curves, 8 were under 0.1 eV, and the rest were 0.12 to 2.3 eV. So a high barrier or a small cross-section here doesn't show that the real capture is slow."}, "known_error": "A random sample, of 69 levels of 25 defects, was repeated in HSE06 in a cell about twice as large, at one k-point. In gaps over 2 eV the levels moved by 0.3% of the gap on average, the relaxation energies by 1.5% of their mean and the barriers by 5% of theirs. In narrower gaps those were 1.3%, 7% and 27%, the last mostly in a few cases. Cross-sections typically moved under twofold, but at worst by over 10⁵ (in Ge). By the later, fuller set of those repeats, about one in nine distances between the minima, and one in seven Huang–Rhys factors, moved by 10% or more. Searching 26 crossings in all coordinates changed their barriers by about 20% of their mean, and lowered 5 by over 0.1 eV. In a small cell, VASP's HSE06 repeated 172 sums of the two relaxation energies to 0.3% of their mean in the wider gaps, and to 0.5% in the narrower. In one more it ended in another electronic state, and was 55% higher. A barrier that rests on an extended curve is rough. Searching 61 defects again, with three times the random moves, found a lower state at 7 of their 183 stable charges (4%).", "definitions": "Q is the mass-weighted distance along the straight line from the higher charge's minimum (x = 0) to the lower's (x = 1). A charge's relaxation energy is its energy at the other's structure above its own minimum. Its phonon energy is from the cell's curvature along Q about that minimum, and its Huang–Rhys factor counts the phonons in its relaxation. A barrier on the curves is the least classical energy at which the two states meet, with the carrier at its band's edge. Tunnelling or a crossing off the line can make a real activation energy far lower, and a repulsive centre's field adds to it. Marcus's is (released − λ)²/4λ, for the mean relaxation energy λ, where the two are within twofold. A capture is inverted if it releases more than the final charge's relaxation energy. Light's energies are vertical ones, between the level and that band's edge. They're given where they lie in the gap and both charges keep the carrier on the defect, and don't show that it glows. A width is at half height, for a Gaussian. It takes one vibration along the line for all those in the cell, and so is narrower than they would give wherever soft and stiff ones both take part. A cross-section is for direct capture by many phonons alone, into one final structure, and is the coefficient over √(3kT/m), with the density-of-states mass. It leaves out capture through excited or hydrogen-like states, other vibrations, Auger capture and light, so a real one can be far larger. The carrier is taken to be in its band, though many oxides trap holes by themselves. A host's atom between the sites, with an empty site beside it, has sometimes just swung aside by about 1 Å, with its bonds whole. A small v is a vacancy.", "notes_with_values_in_HSE06_unless_they_name_another_method": ["Some of these results are doubtful; see the notes after them."], "band_gap_eV": {"HSE06": 5.77, "DD-r²SCAN": 6.95, "HISS": 6.62, "r²SCAN": 4.99}, "level_above_valence_band_eV": {"HSE06": 4.49, "DD-r²SCAN": 4.86, "HISS": 4.61, "r²SCAN": 4.17}, "distance_between_the_minima_u½Å": {"HSE06": 1.11, "DD-r²SCAN": 1.14, "HISS": 1.12, "r²SCAN": 1.1}, "longest_move_of_an_atom_Å": {"HSE06": 0.11, "DD-r²SCAN": 0.11, "HISS": 0.1, "r²SCAN": 0.11}, "part_of_each_relaxation_energy_from_ions_beyond_the_cell_eV": 0.21, "states": [{"charge": -2, "net_spin_μB": 0, "structure_in_HSE06": "One C lies 0.97 Å from a 4-fold site of Si, with 3 N at 1.44 to 1.50 Å and 1 Si at 1.93 Å. One Ti lies 0.33 Å from a 4-fold site of Si, with 4 N at 1.87 to 1.97 Å. Those two atoms are 3.14 Å apart.", "relaxation_energy_eV": {"HSE06": 0.7, "DD-r²SCAN": 0.74, "HISS": 0.77, "r²SCAN": 0.65}, "phonon_energy_meV": {"HSE06": 60, "DD-r²SCAN": 61, "HISS": 64, "r²SCAN": 57}, "Huang_Rhys_factor": {"HSE06": 9.8, "DD-r²SCAN": 10.0, "HISS": 10.0, "r²SCAN": 9.3}}, {"charge": -3, "net_spin_μB": 1, "structure_in_HSE06": "One C lies between the sites, with 3 N at 1.43 to 1.51 Å and 1 Si at 1.88 Å. One Ti lies 0.42 Å from a 4-fold site of Si, with 4 N at 1.91 to 2.07 Å. A 4-fold site of Si is empty, 1.02 Å from the C and 2.66 Å from the Ti. Those two atoms are 3.12 Å apart.", "relaxation_energy_eV": {"HSE06": 0.71, "DD-r²SCAN": 0.76, "HISS": 0.79, "r²SCAN": 0.65}, "phonon_energy_meV": {"HSE06": 57, "DD-r²SCAN": 58, "HISS": 61, "r²SCAN": 54}, "Huang_Rhys_factor": {"HSE06": 10.0, "DD-r²SCAN": 11.0, "HISS": 11.0, "r²SCAN": 9.7}}], "electron_capture": {"reaction": "C_Si–Ti_Si(-2) + e⁻ → C_Si–Ti_Si(-3)", "centre": "repulsive", "energy_released_eV": {"HSE06": 1.28, "DD-r²SCAN": 2.09, "HISS": 2.01, "r²SCAN": 0.82}, "barrier_on_the_curves_eV": {"r²SCAN": 0.01}, "Marcus's_barrier_eV": {"HSE06": 0.12, "DD-r²SCAN": 0.59, "HISS": 0.49, "r²SCAN": 0.01}, "emitted_light_eV": {"HSE06": 0.58, "DD-r²SCAN": 1.33, "HISS": 1.22, "r²SCAN": 0.18}, "its_width_at_0_K_eV": {"DD-r²SCAN": 0.58, "HISS": 0.6}, "absorbed_light_that_frees_the_carrier_eV": {"HSE06": 1.98, "DD-r²SCAN": 2.83, "HISS": 2.78, "r²SCAN": 1.47}, "doubts_on_the_cross_section": "A point charge overstates the repulsion of so heavy or weakly screened a carrier.", "direct_multiphonon_cross_section_at_300_K_cm²": {"HSE06": 3.2e-22, "DD-r²SCAN": "under 1e-24", "HISS": 2e-24, "r²SCAN": 1.9e-21}, "in_HSE06": {"coupling_eV_per_u½Å": 0.0092, "coupling_taken_at": "C_Si–Ti_Si(-3)", "Sommerfeld_factor_at_300_K": 1.1e-05, "coefficient_at_300_K_cm³_per_s": 4.4e-15, "cross_section_cm²": {"150 K": 8.6e-24, "450 K": 2e-21}, "its_activation_energy_near_300_K_eV": 0.12}}, "hole_capture": {"reaction": "C_Si–Ti_Si(-3) + h⁺ → C_Si–Ti_Si(-2)", "centre": "attractive", "energy_released_eV": {"HSE06": 4.49, "DD-r²SCAN": 4.86, "HISS": 4.61, "r²SCAN": 4.17}, "barrier_on_the_curves_eV": {"HSE06": "over 2.5", "DD-r²SCAN": "over 2.5", "HISS": "over 2.5", "r²SCAN": "over 2.5"}, "Marcus's_barrier_eV": {"HSE06": "over 2.5", "DD-r²SCAN": "over 2.5", "HISS": "over 2.5", "r²SCAN": "over 2.5"}, "emitted_light_eV": {"HSE06": 3.79, "DD-r²SCAN": 4.12, "HISS": 3.84, "r²SCAN": 3.52}, "its_width_at_0_K_eV": {"HSE06": 0.55, "DD-r²SCAN": 0.56, "HISS": 0.57, "r²SCAN": 0.53}, "absorbed_light_that_frees_the_carrier_eV": {"HSE06": 5.19, "DD-r²SCAN": 5.62, "HISS": 5.4, "r²SCAN": 4.81}, "doubts_on_the_cross_section": "In HSE06 the capture releases over three times its relaxation energy, where one vibration gives far too little, and other routes usually take over. An attractive centre often captures much faster through its hydrogen-like states.", "direct_multiphonon_cross_section_at_300_K_cm²": {"HSE06": "under 1e-24", "DD-r²SCAN": "under 1e-24", "HISS": "under 1e-24", "r²SCAN": "under 1e-24"}, "in_HSE06": {"coupling_eV_per_u½Å": 0.036, "coupling_taken_at": "C_Si–Ti_Si(-2)", "Sommerfeld_factor_at_300_K": 62.0}}, "agreement_between_methods": {"the_level_lies": {"in the gap's upper half": "HSE06, DD-r²SCAN, HISS and r²SCAN"}, "the_lower_barrier_on_the_curves_is": {"the electron's": "HSE06, DD-r²SCAN, HISS and r²SCAN"}, "the_electron's_capture_is": {"inverted": "HSE06, DD-r²SCAN, HISS and r²SCAN"}, "the_hole's_capture_is": {"inverted": "HSE06, DD-r²SCAN, HISS and r²SCAN"}, "range_of_λ_among_the_hybrids_as_percent_of_its_mean": 11}, "atoms_in_HSE06": {"orbital_that_takes_the_carrier": "By Löwdin's projections at x = 0.5 and one k-point, which can make like atoms differ, it has 87% on Ti1 (mostly d), and 0% on the half of the atoms that is furthest from the defect.", "bonds_and_near_distances_that_change_most_Å_from_-2_to_-3": ["N5–Ti1 1.925 → 2.066", "N7–Ti1 2.954 → 2.850", "N6–Ti1 1.967 → 2.035", "N4–Ti1 1.871 → 1.929", "Si1–C1 1.930 → 1.883", "Si2–N5 1.725 → 1.680"], "columns": "atom | place at x = 0, in Å from the defect's middle | move to x = 1, in Å | moments at x = 0 and 1, in μB | Bader charges likewise", "nearest_atoms": ["C1 | 1.01 0.45 1.12 | 0.01 0.00 0.05 | 0.00 0.00 | 0.52 0.47", "Ti1 | -1.01 -0.45 -1.12 | 0.11 -0.01 0.00 | 0.00 0.87 | 2.14 1.88", "N1 | -0.23 -0.01 0.53 | 0.02 0.02 0.07 | 0.00 0.00 | -1.70 -1.77", "N2 | 1.05 1.82 1.68 | 0.04 0.03 0.02 | 0.00 0.00 | -1.95 -1.96", "N3 | 2.22 -0.11 0.43 | 0.01 0.00 0.02 | 0.00 0.00 | -1.96 -1.98", "N4 | -0.34 -0.13 -2.83 | 0.05 -0.02 -0.08 | 0.00 0.01 | -2.14 -2.25", "N5 | -2.83 0.15 -1.18 | -0.04 -0.02 -0.01 | 0.00 0.03 | -2.17 -2.28", "Si1 | 0.98 0.75 3.02 | 0.01 0.00 0.01 | 0.00 0.00 | 3.16 3.16", "N6 | -1.46 -2.36 -1.17 | -0.01 -0.05 -0.01 | 0.00 0.02 | -2.19 -2.26", "N7 | 1.29 -2.31 -1.19 | -0.01 0.01 0.00 | 0.00 0.00 | -2.39 -2.40", "Si2 | -3.67 0.53 -2.65 | 0.01 -0.01 0.02 | 0.00 0.01 | 3.18 3.18"]}, "curves_in_HSE06": {"columns": "x | Q in u½Å | the cell's energy in eV above its own minimum, of C_Si–Ti_Si(-2) | of C_Si–Ti_Si(-3). Brackets mark a point that the curve leaves out, as one charge's electrons are changing their state there or before it, and a dash one that wasn't obtained.", "points": ["-2.05 | -2.27 | 2.622 | (4.902)", "-1.54 | -1.71 | 1.419 | 3.382", "-1.04 | -1.15 | 0.617 | 2.150", "-0.52 | -0.58 | 0.150 | 1.182", "0.00 | 0.00 | 0.000 | 0.499", "0.25 | 0.28 | 0.033 | 0.278", "0.50 | 0.55 | 0.127 | 0.122", "0.75 | 0.83 | 0.281 | 0.030", "1.00 | 1.11 | 0.491 | 0.000", "1.54 | 1.70 | 1.117 | 0.135", "2.13 | 2.36 | 2.081 | 0.592", "2.76 | 3.06 | 3.360 | 1.392", "3.43 | 3.80 | 5.017 | 2.592"]}, "host_crystal": {"primitive_cell_Å": ["0.0000 0.0000 -2.9061", "3.8027 -6.5865 0.0000", "-7.6055 0.0000 0.0000"], "supercell_matrix": [[0, 2, 1], [0, 1, -1], [-4, -1, 0]], "nearest_image_Å": 13.2, "means_over_directions_in_r²SCAN": {"optical_permittivity": 4.02, "static_permittivity": 7.75, "mean_longitudinal_optical_phonon_meV": 130}, "masses_of_one_band_and_valley_in_HSE06": {"electron": {"density_of_states": 0.71, "harmonic_mean": 0.47}, "hole": {"density_of_states": 1.0, "harmonic_mean": 0.96}}}, "notes_on_the_results": {"notes_with_values_in_HSE06_unless_they_name_another_method": ["This C_Si–Ti_Si(-2) lies 0.40 eV above the lowest that was found at that charge, and so is metastable. The level between the two charges' lowest states is at 4.89 eV from the valence band's edge.", "In C_Si–Ti_Si(-3), C has left its site."]}, "run_times": ["HSE06 relaxation and search for lower electronic states in our DFT code, 4 runs (168 atoms): 19 to 34 s each on one H100.", "HSE06 in our DFT code: both charges' relaxations, the points of both curves, and the searches for lower electronic states (168 atoms): 187 s on one H100.", "HSE06 relaxation of the perfect supercell, and band edges in the primitive cell, in our DFT code (168 atoms): 27 s on one H200.", "HSE06 electron–phonon couplings with the band edges in our DFT code (168 atoms): 121 s on one H100.", "DD-r²SCAN in our DFT code: both charges' relaxations, the points of both curves, and the searches for lower electronic states (168 atoms): 221 s on one H100.", "DD-r²SCAN relaxation of the perfect supercell, and band edges in the primitive cell, in our DFT code (168 atoms): 17 s on one H200.", "HISS in our DFT code: both charges' relaxations, the points of both curves, and the searches for lower electronic states (168 atoms): 249 s on one H100.", "HISS relaxation of the perfect supercell, and band edges in the primitive cell, in our DFT code (168 atoms): 37 s on one H200.", "r²SCAN in our DFT code: both charges' relaxations, the points of both curves, and the searches for lower electronic states (168 atoms): 668 s on 32 vCPUs (AMD EPYC 9755).", "r²SCAN relaxation of the perfect supercell, and band edges in the primitive cell, in our DFT code (168 atoms): 12 s on 32 vCPUs (AMD EPYC)."]}